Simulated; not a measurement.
{"step": "CO2* → CO* + O*", "face": "Ni(111)", "about": "Part of a network of reactions for the thermal atomic layer deposition of Ni on itself. The slab was cut from the crystal at rev-vdW-DF2's lattice (a = 3.497 Å), and is 6.1 Å thick, with its lowest 50% of atoms held. It's a magnet in rev-vdW-DF2, with up to 0.7 μB on an atom, and the learned potentials that proposed its structures take no spin. In rev-vdW-DF2's tests of this slab with Cl, CO and an adatom, a finer k-mesh than the energies' moved an energy of adsorption by up to 0.01 eV (0.8%), a wider cell (where the site was the same) by 0.007 eV (0.4%), and more held layers by 0.01 eV (0.6%), where the percentages are of those energies' mean size. r²SCAN+rVV10 makes the clean slab a stronger magnet than rev-vdW-DF2 does (0.81 μB an atom against 0.65), and can stand apart on it: counted from CH₄ and H₂, it puts a C atom 0.48 eV higher, against at most 0.13 on the pure metals without spin.", "method": "Plane-wave PAW DFT in our DFT code. rev-vdW-DF2 made the structures and vibrations, from starts that learned potentials proposed, and r²SCAN+rVV10, optB88-vdW and RPBE are single points on those structures. optB88-vdW is close kin to rev-vdW-DF2, so their agreement shows little, and RPBE has no dispersion, so it binds large fragments too weakly. A star marks what is adsorbed. Each fragment is alone in its cell on a clean face, where a film that grows is crowded and rough. Energies are electronic, with no zero-point energy unless they say so. The slab is Ni64, with its lowest 32 atoms held, in a cell of 0.85 nm² by 22.5 Å, with a dipole correction. Its k-mesh is 2×2 shifted for structures and 3×3 shifted for energies, which are extrapolated from a Gaussian smearing of 0.2 eV. Each energy had a search for lower electronic states. rev-vdW-DF2's also tested for a magnet, and the other methods have spin only where it found one. Wavenumbers are with the slab held still, so by the reduced mass the stretch of a bond to one of its atoms is too low, by up to about half where that atom is much the lighter. Reactants and products are each at their lowest found, and apart, from runs that aren't among those timed here. Free molecules and solids were relaxed in rev-vdW-DF2 too, in cells and meshes of their own, and each method has one cutoff for them and the slab. Atoms count as bonded within 1.22 times the sum of their covalent radii plus 0.1 Å, and hollows of different stacking aren't told apart.", "search": "The learned potential PET-MAD began 18 scans and 40 guesses with the bonds half made, and refined the lowest, which it also tried at 24 other places. Another learned potential climbed from 32 copies of the lowest tops. DFT tried 4 of the lowest paths, and a lower one may exist. Moves between sites and conformers are taken to be faster than the step. One calculator jumped between all these structures, which is the likely cause of any warning on its trajectory's energy.", "known_errors": ["Against 15 barriers of small molecules on Ru, Rh, Ir and NiAl, derived from measurements (three are those of functionals that match molecular beams, one of them RPBE), the mean absolute error was 0.41 eV (46% of the mean size) in rev-vdW-DF2, 0.50 (55%) in r²SCAN+rVV10, 0.35 (39%) in optB88-vdW and 0.16 (18%) in RPBE. On average rev-vdW-DF2 put the 7 from the gas 0.56 eV (77%) too low, the 5 splittings on the surface 0.29 eV (31%) too low and the 3 recombinations 0.28 eV (22%) too high. In rev-vdW-DF2, 29 differences between them of over 0.2 eV (0.87 on average) were 58% off, and 86% had the right sign. So rev-vdW-DF2 missed our pass mark (0.2 eV and 25%, with differences under 50% off and 85% right in sign). RPBE met it. Trends between faces are barely tested. No measured case had a halogen, a precursor or a large ligand, or was on Mo or a silicide.", "A random 162 steps were searched again on PET-MAD alone, about three times as hard and from another seed. In rev-vdW-DF2 its top was over 0.1 eV lower (about 14% of a typical barrier) in 24, and that much higher in 11. Only 10 of the lower ones were converged saddles that lead to the products, and those were at most 0.5 eV lower.", "As a test of the program alone, VASP made r²SCAN+rVV10 single points on the same structures for 1099 steps of smaller fragments without spin. Its barriers differed from our DFT code's by a mean 0.004 eV (0.6% of their mean size), and by at most 0.03."], "outcome": "The top is a saddle that was converged on DFT's forces, with a negative curvature along its mode. DFT relaxations from its two sides gave the structures before and after it. Those could stop at 0.05 eV/Å, so either may be a shelf and no true minimum.", "top_above_the_reactants_eV": {"rev-vdW-DF2": 0.49, "r²SCAN+rVV10": 0.3, "optB88-vdW": 0.55, "RPBE": 1.1, "range": "0.80 eV, 131% of their mean size (0.25 eV without RPBE)"}, "top_above_the_free_molecule_eV": {"rev-vdW-DF2": 0.33, "r²SCAN+rVV10": 0.08, "optB88-vdW": 0.34, "RPBE": 1.18, "range": "1.10 eV, 228% of their mean size (0.26 eV without RPBE)", "signs": "agree"}, "reaction_energy_eV": {"rev-vdW-DF2": -1.13, "r²SCAN+rVV10": -1.22, "optB88-vdW": -1.07, "RPBE": -0.49, "range": "0.73 eV, 75% of their mean size (0.15 eV without RPBE)", "signs": "agree"}, "rates": {"about": "By transition-state theory, at kT/h over the highest in free energy of the top and the two sides, with no tunnelling, diffusion or count of equivalent paths. Where two fragments meet, a constant is per site, and is to be multiplied by both coverages. The adsorbate's atoms vibrate harmonically on a rigid slab, with imaginary modes and those under 50 cm⁻¹ raised to that, which understates the entropy of what is loosely bound.", "°C": [200, 300, 400], "forward": {"rev-vdW-DF2_zero_point_change_to_the_top_eV": -0.08, "rev-vdW-DF2_prefactor_over_the_top_at_300_°C_per_s": "5.4e+10", "log10_rate_constant_per_s": {"rev-vdW-DF2": [6.4, 7.2, 7.7], "r²SCAN+rVV10": [8.4, 8.9, 9.1], "optB88-vdW": [5.8, 6.7, 7.3], "RPBE": [-0.1, 1.8, 3.2], "range": [8.5, 7.1, 5.9], "range_without_RPBE": [2.6, 2.2, 1.8]}}, "backward": {"rev-vdW-DF2_zero_point_change_to_the_top_eV": -0.03, "rev-vdW-DF2_prefactor_over_the_top_at_300_°C_per_s": "1.6e+13", "log10_rate_constant_per_s": {"rev-vdW-DF2": [-3.8, -0.8, 1.3], "r²SCAN+rVV10": [-2.7, 0.1, 2.1], "optB88-vdW": [-3.7, -0.8, 1.4], "RPBE": [-3.4, -0.5, 1.6], "range": [1.1, 0.9, 0.8], "range_without_RPBE": [1.1, 0.9, 0.8]}}, "from_the_gas": {"about": "Of an ideal gas that is trapped at every collision, and then either leaves or takes this step, on 15 sites a nm².", "collisions_per_site_and_s_at_10_Pa": [12000.0, 11000.0, 10000.0], "log10_chance_per_collision": {"rev-vdW-DF2": [-6.1, -5.4, -4.9], "r²SCAN+rVV10": [-3.3, -3.2, -3.0], "optB88-vdW": [-6.1, -5.5, -5.0], "RPBE": [-15.0, -12.8, -11.3], "range": [11.7, 9.6, 8.3], "range_without_RPBE": [2.8, 2.3, 2.0]}}}, "in_rev-vdW-DF2": {"apart": {"CO2*": "no bond to the slab", "CO*": "C to 3 Ni", "O*": "O to 3 Ni"}, "along_the_path": {"before": {"eV_against_the_top_on_the_structures_mesh": -0.32, "parting_O1–C2_Å": 1.33, "bonded": "O to 2 Ni; C to 1 Ni"}, "top": {"eV_against_the_top_on_the_structures_mesh": 0.0, "parting_O1–C2_Å": 1.59, "bonded": "O to 3 Ni; C to 2 Ni"}, "after": {"eV_against_the_top_on_the_structures_mesh": -1.62, "parting_O1–C2_Å": 3.8, "bonded": "O to 3 Ni; C to 3 Ni"}}, "at_the_top": {"bonds_to_the_slab_Å": {"O1–Ni(s)": [1.9, 2.0, 2.04], "C2–Ni(s)": [1.93, 2.02]}, "own_bonds_Å": {"O1–C2": 1.59, "C2–O3": 1.19}, "bader_charge_e": -0.9, "bader_charges_e": {"O1": -0.85, "C2": 1.02, "O3": -1.06}, "work_function_eV": {"clean": 5.33, "with_it": 5.9}, "d_band_centre_of_the_bonded_atoms_when_clean_eV": -1.46, "moment_of_the_cell_μB": {"clean": 41.45, "with_it": 40.74}, "largest_move_of_a_slab_atom_Å": 0.12, "wavenumbers_cm-1": "422i 83 127 215 293 333 388 594 1732", "structure_Å": "O1 0.00 0.00 1.34; C2 1.54 -0.30 1.60; O3 1.93 -0.28 2.73; Ni(s) -0.15 -1.35 0.02; Ni(s) -1.34 0.89 0.08; Ni(s) 1.20 0.95 0.05; Ni(s) 2.34 -1.24 0.11"}}, "notes": ["No barrier was sought between the gas and its adsorbed state."], "run_times": ["a search for a fragment's poses with the learned potential PET-MAD (67 atoms): 415 s on 16 vCPUs (Intel Xeon).", "a search for a step's saddles with the learned potential PET-MAD (67 atoms): 1,917 s on 16 vCPUs (Intel Xeon).", "rev-vdW-DF2 search for a saddle and its ends in our DFT code, with the learned potential PET-MAD choosing the steps, 2 runs (67 atoms): 677 to 1,285 s each on 16 vCPUs (AMD EPYC).", "rev-vdW-DF2 relaxation of a slab in our DFT code (64 atoms): 78 s on 16 vCPUs (AMD EPYC).", "rev-vdW-DF2 single point on a slab in our DFT code, with a search for lower electronic states, 3 runs (64 to 67 atoms): 145 to 413 s each on 16 vCPUs (AMD EPYC, Intel Xeon).", "r²SCAN+rVV10 single point on a slab in our DFT code, with a search for lower electronic states, 2 runs (64 to 67 atoms): 550 to 689 s each on 16 vCPUs (Intel Xeon).", "optB88-vdW single point on a slab in our DFT code, with a search for lower electronic states, 2 runs (64 to 67 atoms): 156 to 158 s each on 16 vCPUs (AMD EPYC).", "RPBE single point on a slab in our DFT code, with a search for lower electronic states, 2 runs (64 to 67 atoms): 114 to 316 s each on 16 vCPUs (Intel Xeon).", "searches for saddles and their ends with a learned potential, and not DFT (67 atoms): 6 s on one shared H100.", "rev-vdW-DF2 force constants of an adsorbate by finite differences in our DFT code (67 atoms): 432 s on 16 vCPUs (AMD EPYC)."]}